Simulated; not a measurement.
{"formula": "YIn2CrS6", "space_group": "R3", "property": "electric field gradients and quadrupole couplings", "method": {"name": "r²SCAN", "program": "dft", "known_error": "In our tests on 74 crystals, none a known magnet or with a U, 83 quadrupole couplings lay typically 10% from the measured ones, but small ones can be far off, and in four salts with nearly degenerate d orbitals Fe's Mössbauer splittings were mostly 1.6 to 3 times too large."}, "notes": ["The gradients are for atoms at rest. Vzz is the tensor's principal value of largest size. A coupling is the size of eQVzz/h, for the isotope's tabulated quadrupole moment Q (Stone, IAEA, INDC(NDS)-0833, 2021). A site's number counts its element's sites in the structure's order.", "Spin–orbit coupling is left out, which can move the gradients at and beside In. In our tests it moved some heavy elements' by next to nothing, and Bi's in Bi₂Se₃ by over half.", "The gradients are those of the magnetic state, whose order, uneven filling of the orbitals or slight distortion can give a site a gradient or an asymmetry that the structure's symmetry forbids. Where it makes a site's atoms differ, the largest is given. An NQR line leaves out the hyperfine field of that order, which would split it.", "The remaining notes are on the crystal's structure and ground state.", "r²SCAN can choose the wrong magnetic order, or give one to a crystal that really has none."], "caution": "Some of these results are doubtful; see the notes after them.", "structure": {"cell": {"a": 6.528, "c": 17.646}, "sites": [["Y", "3a", 0, 0, 0], ["In", "3a", 0, 0, 0.2007], ["In", "3a", 0, 0, 0.7114], ["Cr", "3a", 0, 0, 0.508], ["S", "9b", 0.0275, 0.6938, 0.1016], ["S", "9b", 0.0488, 0.3772, 0.261]], "relaxed_in": "r²SCAN", "starting_structure": "a calculated one from the Alexandria database"}, "values": {"sites": {"Y": {"Vzz_1e21_V_per_m2": 0.63, "asymmetry": 0.03}, "In1": {"Vzz_1e21_V_per_m2": 3.85, "asymmetry": 0.01, "Vzz_axis": "along c", "isotope": "115In", "quadrupole_coupling_size_MHz": 71.8, "highest_NQR_line_MHz": 12.0}, "In2": {"Vzz_1e21_V_per_m2": 4.69, "asymmetry": 0.0, "Vzz_axis": "along c", "isotope": "115In", "quadrupole_coupling_size_MHz": 87.5, "highest_NQR_line_MHz": 14.6}, "Cr": {"Vzz_1e21_V_per_m2": 0.032, "asymmetry": 0.66, "isotope": "53Cr", "quadrupole_coupling_size_MHz": 0.118, "highest_NQR_line_MHz": 0.063}, "S1": {"Vzz_1e21_V_per_m2": -7.52, "asymmetry": 0.8, "isotope": "33S", "quadrupole_coupling_size_MHz": 12.6, "highest_NQR_line_MHz": 6.95}, "S2": {"Vzz_1e21_V_per_m2": -6.36, "asymmetry": 0.67, "isotope": "33S", "quadrupole_coupling_size_MHz": 10.7, "highest_NQR_line_MHz": 5.72}}}, "ground_state": {"method": "r²SCAN", "program": "dft", "energy_above_hull_meV_per_atom": 64, "magnetic_order": "antiferromagnetic"}, "notes_on_the_results": {"notes": ["By Löwdin's projections, In1's p orbital along the axis of Vzz holds 0.50 electrons, and the two across it 0.53 each on average; In2's p orbital along the axis of Vzz holds 0.49 electrons, and the two across it 0.52 each on average. These counts move charge from anions to cations, so they compare only between sites with like neighbours, and to about 0.03 electron. In our tests an imbalance of under 0.2 electron followed the gradient poorly.", "Where the asymmetry is near 1, Vzz's sign and axis say little.", "The remaining notes are on the crystal's structure and ground state.", "Without a U, the gap in r²SCAN of a compound with moments on an open d shell can be several times too narrow."]}, "run_times": {"this_property": ["r²SCAN single point with electric field gradients (20 atoms, 108 k-points, spin-polarised): 72 s on 16 vCPUs (AMD EPYC).", "r²SCAN single point (20 atoms, 108 k-points, spin-polarised): 94 s on 16 vCPUs (AMD EPYC).", "Together these used 44 vCPU-minutes."]}}